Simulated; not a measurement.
{"property": "capture of carriers at a defect's level", "host": "rutile TiO₂", "formula": "TiO2", "space_group": "P4_2/mnm", "defect": "Tc on a site of Ti", "symbol": "Tc_Ti", "level": "(-1/-2)", "series": ["Capture at the levels of Tc_Ti in rutile TiO₂", "Capture at the (-1/-2) level of Tc_Ti in rutile TiO₂, alone and with a neighbouring defect", "Capture at the (-1/-2) level of defects on a site of Ti in rutile TiO₂", "Capture at the (-1/-2) level of Tc on a cation's site, in several hosts"], "method": "Every value is calculated by DFT, and not measured, in our plane-wave PAW DFT code. Each is under its method's name: the screened hybrid HSE06; DD-r²SCAN, which is r²SCAN with a share of 1/ε∞ = 0.143 of unscreened exact exchange; the middle-range hybrid HISS; or plain r²SCAN, whose gap is too narrow. The cell has 144 sites, on r²SCAN's lattice, with one mean-value k-point and smooth cutoffs centred on 510 eV (HSE06 and HISS) and 540 eV (DD-r²SCAN and r²SCAN). Each charge's start came from a search of many sites, shapes and spins in r²SCAN and HSE06. HSE06 relaxed those starts. To find two states that a downhill path joins, one charge's structure is then given the other charge and relaxed. Each method relaxed both states at those spins, and followed each along the line through the minima, with closed shells kept unpolarised. Lower electronic states were searched for at both minima's structures, and not at the other points. The points take a looser SCF tolerance than the default, which moved a test's energy by under 0.2 meV. Where the carrier leaves its orbital on the defect, the difference of the two curves is extended as a straight line. Levels have Kumagai and Oba's correction (Phys. Rev. B 89, 195205), and count from that method's own band edges. The ions beyond the cell are added, as a second vibration that a point charge displaces, to the relaxation energies, Huang–Rhys factors, light, barriers and cross-sections. Cross-sections follow Alkauskas, Yan and Van de Walle (Phys. Rev. B 90, 075202), on each method's anharmonic curves. All take HSE06's electron–phonon coupling with the bands within 26 meV of the edge, uncorrected for the cell's charge, and a point charge's Sommerfeld factor at HSE06's harmonic mean mass. That analysis is by our own code. There is no spin–orbit coupling, dispersion term, vibrational entropy or narrowing of the gap by vibrations.", "lab_check": {"result": "This kind missed most of the marks that were set before it was compared with measurements. Only its levels passed. The figures are HSE06's, mostly for Si, Ge and GaN, and no gate oxide or silicon nitride was checked.", "levels": "Passed in HSE06 and DD-r²SCAN, and missed in the other two. 55 of 57 were found, and missed by 0.13 eV on average (10% of the gap), and by up to 0.67. DD-r²SCAN's missed by 0.13, HISS's by 0.18 and r²SCAN's by 0.28. Differences within a host missed by 0.14 eV, which is 90% of their mean size, though those over 0.2 eV had the right sign in 93% of pairs. The only three in oxides (Ga₂O₃ and ZnO) were all about 0.4 eV too shallow (34 to 71% of their depth). HSE06's gaps of GaN and AlN are 8% too narrow, and the other hybrids' 5 to 16% too wide. Oxides' gaps may be further off.", "relaxation_energies": "Missed. 20 were too large by 0.17 eV on average (53% of the measured mean), as an offset and not a factor, and the other hybrids' were larger still. In GaN about 0.07 eV of that comes from how the measured ones are defined. Changes within a host were good to 28%, and those over 0.1 eV had the right sign in 96% of pairs. Ten phonon energies were 37% too low, largely as they leave out the ions beyond the cell.", "light": "Missed. All 16 energies were too low, by 0.45 eV on average (17%; DD-r²SCAN's missed by 12% and HISS's by 11%) and by up to 1.3 in ZnO, though changes over 0.2 eV within a host all had the right sign. Ten widths in GaN were within 11% on average, but their order was unreliable.", "cross_sections": "Missed badly. 30 of 44 got a value. The 16 that release under three times their relaxation energy were off by a median factor of 10, and by up to 10⁵. The other 14 were off by a median factor of about 6,000, and by up to 10¹⁰ or more, nearly all too low, as were all 7 at attractive centres.", "barriers": "Missed. The cross-sections' own had a value for only 11, which missed by 0.02 eV on average, or as much as their size. Of the 16 classical barriers on the curves, 8 were under 0.1 eV, and the rest were 0.12 to 2.3 eV. So a high barrier or a small cross-section here doesn't show that the real capture is slow."}, "known_error": "A random sample, of 69 levels of 25 defects, was repeated in HSE06 in a cell about twice as large, at one k-point. In gaps over 2 eV the levels moved by 0.3% of the gap on average, the relaxation energies by 1.5% of their mean and the barriers by 5% of theirs. In narrower gaps those were 1.3%, 7% and 27%, the last mostly in a few cases. Cross-sections typically moved under twofold, but at worst by over 10⁵ (in Ge). By the later, fuller set of those repeats, about one in nine distances between the minima, and one in seven Huang–Rhys factors, moved by 10% or more. Searching 26 crossings in all coordinates changed their barriers by about 20% of their mean, and lowered 5 by over 0.1 eV. In a small cell, VASP's HSE06 repeated 172 sums of the two relaxation energies to 0.3% of their mean in the wider gaps, and to 0.5% in the narrower. In one more it ended in another electronic state, and was 55% higher. A barrier that rests on an extended curve is rough. Searching 47 defects again, with three times the random moves, found a state that was over 0.1 eV lower at 5 of their 154 stable charges (3%), all in oxides.", "definitions": "Q is the mass-weighted distance along the straight line from the higher charge's minimum (x = 0) to the lower's (x = 1). A charge's relaxation energy is its energy at the other's structure above its own minimum. Its phonon energy is from the cell's curvature along Q about that minimum, and its Huang–Rhys factor counts the phonons in its relaxation. A barrier on the curves is the least classical energy at which the two states meet, with the carrier at its band's edge. Tunnelling or a crossing off the line can make a real activation energy far lower, and a repulsive centre's field adds to it. Marcus's is (released − λ)²/4λ, for the mean relaxation energy λ, where the two are within twofold. A capture is inverted if it releases more than the final charge's relaxation energy. Light's energies are vertical ones, between the level and that band's edge. They're given where they lie in the gap and both charges keep the carrier on the defect, and don't show that it glows. A width is at half height, for a Gaussian. It takes one vibration along the line for all those in the cell, and so is narrower than they would give wherever soft and stiff ones both take part. A cross-section is for direct capture by many phonons alone, into one final structure, and is the coefficient over √(3kT/m), with the density-of-states mass. It leaves out capture through excited or hydrogen-like states, other vibrations, Auger capture and light, so a real one can be far larger. The carrier is taken to be in its band, though many oxides trap holes by themselves. A host's atom between the sites, with an empty site beside it, has sometimes just swung aside by about 1 Å, with its bonds whole. A small v is a vacancy.", "notes_with_values_in_HSE06_unless_they_name_another_method": ["This host has a very soft polar vibration, so its values depend more than most on the cell and the lattice.", "In this host HSE06 traps a hole with no defect, about 0.23 eV from its band's edge, and an electron about 0.21 eV from its own. So a defect binds one only by as much as its level is deeper than that.", "Some of these results are doubtful; see the notes after them."], "band_gap_eV": {"HSE06": 3.42, "DD-r²SCAN": 3.47, "HISS": 4.16, "r²SCAN": 2.22}, "level_above_valence_band_eV": {"HSE06": 3.06, "DD-r²SCAN": 3.09, "HISS": 3.36}, "distance_between_the_minima_u½Å": {"HSE06": 2.46, "DD-r²SCAN": 1.88, "HISS": 1.34}, "longest_move_of_an_atom_Å": {"HSE06": 0.11, "DD-r²SCAN": 0.09, "HISS": 0.11}, "part_of_each_relaxation_energy_from_ions_beyond_the_cell_eV": 0.26, "states": [{"charge": -1, "net_spin_μB": 2, "structure_in_HSE06": "One Tc lies on a 6-fold site of Ti, with 6 O at 2.00 to 2.06 Å.", "relaxation_energy_eV": {"HSE06": 0.9, "DD-r²SCAN": 0.81, "HISS": 1.1}, "phonon_energy_meV": {"HSE06": 31, "DD-r²SCAN": 38, "HISS": 65}, "Huang_Rhys_factor": {"HSE06": 23.0, "DD-r²SCAN": 17.0, "HISS": 16.0}}, {"charge": -2, "net_spin_μB": 3, "structure_in_HSE06": "One Tc lies on a 6-fold site of Ti, with 6 O at 1.97 to 2.06 Å.", "relaxation_is_a_rough_one_from_an_extended_curve_in": "HSE06, DD-r²SCAN and HISS", "relaxation_energy_eV": {"HSE06": 0.75, "DD-r²SCAN": 0.61, "HISS": 1.05}, "phonon_energy_meV": {"HSE06": 28, "DD-r²SCAN": 31, "HISS": 61}, "Huang_Rhys_factor": {"HSE06": 20.0, "DD-r²SCAN": 14.0, "HISS": 16.0}}], "electron_capture": {"reaction": "Tc_Ti(-1) + e⁻ → Tc_Ti(-2)", "centre": "repulsive", "energy_released_eV": {"HSE06": 0.36, "DD-r²SCAN": 0.39, "HISS": 0.79}, "barrier_rests_on_an_extended_curve_in": "HSE06, DD-r²SCAN and HISS", "barrier_on_the_curves_eV": {"HSE06": 0.06, "DD-r²SCAN": 0.02, "HISS": 0.02}, "Marcus's_barrier_eV": {"HSE06": 0.06, "DD-r²SCAN": 0.04, "HISS": 0.02}, "absorbed_light_that_frees_the_carrier_eV": {"HSE06": 1.26, "DD-r²SCAN": 1.2, "HISS": 1.89}, "direct_multiphonon_cross_section_at_300_K_cm²": {"HSE06": 1.5e-15, "DD-r²SCAN": 3.3e-15, "HISS": 1.4e-15}, "its_range_among_the_hybrids_in_decades": 0.4, "in_HSE06": {"coupling_eV_per_u½Å": 0.031, "coupling_taken_at": "Tc_Ti(-2)", "Sommerfeld_factor_at_300_K": 0.88, "coefficient_at_300_K_cm³_per_s": 1.9e-08, "cross_section_cm²": {"150 K": 1.5e-15, "450 K": 1.6e-15}, "its_activation_energy_near_300_K_eV": 0.0}}, "hole_capture": {"reaction": "Tc_Ti(-2) + h⁺ → Tc_Ti(-1)", "centre": "attractive", "energy_released_eV": {"HSE06": 3.06, "DD-r²SCAN": 3.09, "HISS": 3.36}, "barrier_rests_on_an_extended_curve_in": "HSE06, DD-r²SCAN and HISS", "Marcus's_barrier_eV": {"HSE06": 1.51, "DD-r²SCAN": 2.0, "HISS": 1.22}, "emitted_light_eV": {"HSE06": 2.16, "DD-r²SCAN": 2.28, "HISS": 2.26}, "its_width_at_0_K_eV": {"HSE06": 0.49, "DD-r²SCAN": 0.51, "HISS": 0.64}, "doubts_on_the_cross_section": "In HSE06 the capture releases over three times its relaxation energy, where one vibration gives far too little, and other routes usually take over. The coupling along the line is very weak, as it is where symmetry forbids it, so other vibrations, or a band just past the edge, may carry the capture. An attractive centre often captures much faster through its hydrogen-like states.", "direct_multiphonon_cross_section_at_300_K_cm²": {"HSE06": "under 1e-24", "DD-r²SCAN": "under 1e-24", "HISS": "under 1e-24"}, "in_HSE06": {"coupling_eV_per_u½Å": 0.0001, "coupling_taken_at": "Tc_Ti(-2)", "Sommerfeld_factor_at_300_K": 1.6}}, "agreement_between_methods": {"the_level_lies": {"in the gap's upper half": "HSE06, DD-r²SCAN and HISS"}, "the_lower_barrier_on_the_curves_is": {"the electron's": "HSE06, DD-r²SCAN and HISS"}, "the_electron's_capture_is": {"not inverted": "HSE06, DD-r²SCAN and HISS"}, "the_hole's_capture_is": {"inverted": "HSE06, DD-r²SCAN and HISS"}, "range_of_λ_among_the_hybrids_as_percent_of_its_mean": 42}, "atoms_in_HSE06": {"orbital_that_takes_the_carrier": "By Löwdin's projections at x = 0.5 and one k-point, which can make like atoms differ, it has 55% on Ti1 (mostly d), 9% on Ti3 (mostly d) and 8% on Ti4 (mostly d), and 8% on the half of the atoms that is furthest from the defect.", "bonds_and_near_distances_that_change_most_Å_from_-1_to_-2": ["Ti5–O11 2.069 → 1.940", "Ti5–O10 1.918 → 2.041", "Ti3–O1 1.980 → 1.861", "Ti1–O7 1.919 → 2.035", "Ti3–O9 1.898 → 2.014", "O1–Ti1 1.904 → 2.017"], "columns": "atom | place at x = 0, in Å from the defect's middle | move to x = 1, in Å | moments at x = 0 and 1, in μB | Bader charges likewise", "nearest_atoms": ["Tc1 | 0.00 0.00 0.00 | 0.00 0.01 0.04 | 1.64 1.66 | 1.91 1.90", "O1 | -1.42 -1.42 0.00 | 0.03 0.03 0.09 | 0.06 0.07 | -1.20 -1.20", "O2 | 1.42 1.42 0.00 | 0.01 0.00 0.01 | 0.06 0.06 | -1.20 -1.21", "O3 | 0.96 -0.95 -1.55 | -0.01 0.00 0.02 | 0.04 0.03 | -1.18 -1.19", "O4 | -0.95 0.96 -1.54 | 0.00 -0.01 0.02 | 0.04 0.03 | -1.18 -1.19", "O5 | -0.96 0.95 1.55 | 0.00 0.02 0.02 | 0.03 0.03 | -1.18 -1.18", "O6 | 0.95 -0.96 1.55 | 0.02 0.00 0.02 | 0.03 0.03 | -1.18 -1.18", "Ti1 | -2.28 -2.28 -1.47 | -0.03 -0.03 0.01 | 0.03 0.72 | 2.45 2.16", "O7 | -1.41 -1.41 -2.94 | 0.03 0.03 -0.07 | 0.00 0.01 | -1.24 -1.24", "Ti2 | 2.31 2.35 -1.47 | -0.01 -0.04 0.00 | 0.02 0.04 | 2.45 2.44", "O8 | -3.19 -3.19 0.01 | -0.04 -0.04 0.08 | 0.00 0.01 | -1.24 -1.24", "Ti4 | -2.27 -2.35 -4.42 | -0.02 0.04 0.07 | 0.00 0.06 | 2.45 2.42", "Ti5 | -4.66 -4.64 -5.87 | 0.08 0.07 0.00 | 0.00 0.00 | 2.45 2.45"]}, "curves_in_HSE06": {"columns": "x | Q in u½Å | the cell's energy in eV above its own minimum, of Tc_Ti(-1) | of Tc_Ti(-2). Brackets mark a point that the curve leaves out, as one charge's electrons are changing their state there or before it, and a dash one that wasn't obtained.", "points": ["-1.65 | -4.06 | 2.635 | –", "-1.26 | -3.11 | 1.431 | (1.659)", "-0.87 | -2.14 | 0.629 | (0.892)", "-0.45 | -1.12 | 0.158 | (0.445)", "0.00 | 0.00 | 0.000 | (0.274)", "0.25 | 0.62 | 0.043 | (0.225)", "0.75 | 1.85 | 0.368 | 0.034", "1.00 | 2.46 | 0.642 | 0.000", "1.52 | 3.74 | 1.453 | 0.170", "1.96 | 4.83 | (1.604) | 0.626", "2.40 | 5.91 | (2.472) | 1.428", "2.83 | 6.98 | (3.741) | 2.632"]}, "host_crystal": {"primitive_cell_Å": ["0.0000 0.0000 2.9532", "4.5962 0.0000 0.0000", "0.0000 4.5962 0.0000"], "supercell_matrix": [[3, 0, 2], [-3, 2, 0], [-3, 0, 2]], "nearest_image_Å": 12.8, "means_over_directions_in_r²SCAN": {"optical_permittivity": 7.0, "static_permittivity": 562.0, "mean_longitudinal_optical_phonon_meV": 95}, "masses_of_one_band_and_valley_in_HSE06": {"electron": {"density_of_states": 0.89, "harmonic_mean": 0.84}, "hole": {"density_of_states": 2.6, "harmonic_mean": 2.6}}}, "notes_on_the_results": {"notes_with_values_in_HSE06_unless_they_name_another_method": ["At the other charge's structure Tc_Ti(-1) has a lower electronic state than the one whose values are given: by 0.29 eV in HISS (net spin 4 μB).", "In HSE06, DD-r²SCAN and HISS Tc_Ti(-1) changes its electronic state on the way to the valence band, probably as its remaining electron hops to the carrier's atom. Its curve is extended from before that change.", "In r²SCAN a carrier spread over the cell on relaxing, so there are no values."]}, "run_times": ["HSE06 relaxation and search for lower electronic states in our DFT code, 3 runs (144 atoms): 37 to 81 s each on one H100.", "HSE06 in our DFT code: both charges' relaxations, the points of both curves, and the searches for lower electronic states (144 atoms): 277 s on one H100.", "HSE06 relaxation of the perfect supercell, and band edges in the primitive cell, in our DFT code (144 atoms): 18 s on one H200.", "HSE06 electron–phonon couplings with the band edges in our DFT code (144 atoms): 93 s on one H100.", "DD-r²SCAN in our DFT code: both charges' relaxations, the points of both curves, and the searches for lower electronic states (144 atoms): 286 s on one H100.", "DD-r²SCAN relaxation of the perfect supercell, and band edges in the primitive cell, in our DFT code (144 atoms): 30 s on one H200.", "HISS in our DFT code: both charges' relaxations, the points of both curves, and the searches for lower electronic states (144 atoms): 460 s on one H100.", "HISS relaxation of the perfect supercell, and band edges in the primitive cell, in our DFT code (144 atoms): 29 s on one H100.", "r²SCAN in our DFT code: both charges' relaxations, the points of both curves, and the searches for lower electronic states (144 atoms): 986 s on 32 vCPUs (AMD EPYC 9755).", "r²SCAN relaxation of the perfect supercell, and band edges in the primitive cell, in our DFT code (144 atoms): 14 s on 32 vCPUs (AMD EPYC)."]}